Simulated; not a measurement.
{"formula": "La2Pd3Zn2", "space_group": "Cmcm", "property": "plasma frequency and Fermi velocity", "method": {"name": "r²SCAN", "program": "The DFT code and BoltzTraP2 26.3.1", "known_error": "In our tests on 28 metals, its plasma frequencies missed the measured ones by 13% in the median and were mostly too high, most of all in the magnets Fe and FeSn, at 1.7 and 2.6 times the measured."}, "notes": ["BoltzTraP2 interpolated the bands from 864 irreducible k-points. The sums over the Fermi surface are at 300 K, without spin–orbit coupling. The plasma frequency is Drude's, unscreened. All electrons are taken to have one mean free path λ, which isn't calculated. Correlations that make electrons heavier are left out."], "structure": {"cell": {"a": 4.14, "b": 18.957, "c": 7.496}, "sites": [["La", "4c", 0, 0.0655, 0.25], ["La", "4c", 0, 0.8462, 0.25], ["Pd", "4c", 0, 0.2251, 0.25], ["Pd", "8f", 0, 0.434, 0.0593], ["Zn", "8f", 0, 0.3049, 0.5572]], "relaxed_in": "r²SCAN", "starting_structure": "a calculated one from the Alexandria database"}, "values": {"plasma_frequency_eV": 3.21, "rms_fermi_velocity_1e5_m_per_s": 3.82, "resistivity_times_mean_free_path_1e-16_ohm_m2": 19.5, "lowest_plasma_frequency_eV": 2.99, "highest_plasma_frequency_eV": 3.34, "resistivity_times_mean_free_path_along_best_axis_1e-16_ohm_m2": 18.2, "resistivity_times_mean_free_path_along_worst_axis_1e-16_ohm_m2": 22.5}, "ground_state": {"method": "r²SCAN", "program": "dft", "energy_above_hull_meV_per_atom": 9, "magnetic_order": "none"}, "notes_on_the_results": {"notes": ["The plasma frequency is 3.34 eV along c, 3.29 along a and 2.99 along b, with a root mean square of 3.21. On their own k-mesh, these sums have 0.57 states per eV and atom at the Fermi level.", "The resistivity times λ is 18.2 × 10⁻¹⁶ Ω m² along a, 18.4 along c and 22.5 along b, with a harmonic mean of 19.5."]}, "run_times": {"this_property": ["r²SCAN single point with band energies, 7 runs (14 atoms, 200 k-points): from 15 s (bands at 62 k-points) to 63 s (bands at 864 k-points) on 16 vCPUs (AMD EPYC), summing to 4.6 min.", "BoltzTraP2, band interpolation and Boltzmann transport, 4 runs (14 atoms): from 2 s (9 bands, 62 irreducible k-points) to 6 s (9 bands, 864 irreducible k-points) on 4 vCPUs (AMD EPYC), summing to 14 s.", "Together these used 74 vCPU-minutes."]}}